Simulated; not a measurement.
{"formula": "AlPO4", "space_group": "C2", "property": "Raman spectrum", "method": {"name": "harmonic modes at Γ, from force constants, Born charges and Raman tensors by perturbation theory in r²SCAN, with Placzek's formula for a powder's areas at 532 nm and 300 K, off resonance", "program": "The DFT code, with our own scripts for the modes, their symmetries and their areas", "known_error": "In our tests on 40 insulators, half of 110 measured Raman lines were met within 1.4%, and nine in ten within 7%; the line of largest area was the one that is measured strongest in 8 of 10 crystals (whose spectra we took from memory), and no efficiency was set against a measured one."}, "notes": ["Strongest means of largest area. Widths aren't calculated, and a narrow line may stand taller.", "Only a few kinds of bond are examined in naming a mode's motion, so it may also stretch others.", "Stability away from Γ wasn't calculated.", "The remaining notes are on the crystal's structure and ground state.", "A real form can lie above another if it is made at high pressure or temperature. DFT can also misrank two forms, as r²SCAN puts rutile above anatase, and hcp Co above bcc.", "The gap in r²SCAN is typically 20 to 30% too narrow, by our tests."], "caution": "Some of these results are doubtful; see the notes after them.", "values": {"lines_allowed_by_symmetry": 105, "strongest_line_cm-1": 286, "strongest_line_percent_of_area": 8, "strongest_line_efficiency_1e-9_per_cm_per_sr": 4.8, "total_efficiency_1e-9_per_cm_per_sr": 61, "lines": [{"frequency_cm-1": 28, "symmetry": "B", "area_percent_of_strongest": null, "kinetic_energy_and_motion": "O 89%; turns PO₄ groups"}, {"frequency_cm-1": 48, "symmetry": "B", "area_percent_of_strongest": null, "kinetic_energy_and_motion": "O 94%; turns PO₄ groups"}, {"frequency_cm-1": 52, "symmetry": "A", "area_percent_of_strongest": 29, "kinetic_energy_and_motion": "O 58%, P 22%, Al 20%; shifts PO₄ groups"}, {"frequency_cm-1": 69, "symmetry": "A", "area_percent_of_strongest": 41, "kinetic_energy_and_motion": "O 69%, Al 16%, P 15%"}, {"frequency_cm-1": 74, "symmetry": "A", "area_percent_of_strongest": 1, "kinetic_energy_and_motion": "O 75%, P 17%"}, {"frequency_cm-1": 79, "symmetry": "B", "area_percent_of_strongest": "<1", "kinetic_energy_and_motion": "O 70%, P 16%"}, {"frequency_cm-1": 86, "symmetry": "B", "area_percent_of_strongest": 5, "kinetic_energy_and_motion": "O 70%, Al 16%"}, {"frequency_cm-1": 87, "symmetry": "A", "area_percent_of_strongest": 47, "kinetic_energy_and_motion": "O 68%, P 18%"}, {"frequency_cm-1": 92, "symmetry": "B", "area_percent_of_strongest": "<1", "kinetic_energy_and_motion": "O 65%, P 19%, Al 16%"}, {"frequency_cm-1": 98, "symmetry": "A", "area_percent_of_strongest": 21, "kinetic_energy_and_motion": "O 82%; turns PO₄ groups"}, {"frequency_cm-1": 105, "symmetry": "B", "area_percent_of_strongest": "<1", "kinetic_energy_and_motion": "O 70%, Al 16%"}, {"frequency_cm-1": 114, "symmetry": "A", "area_percent_of_strongest": 3, "kinetic_energy_and_motion": "O 73%, P 18%"}, {"frequency_cm-1": 120, "symmetry": "B", "area_percent_of_strongest": 1, "kinetic_energy_and_motion": "O 72%"}, {"frequency_cm-1": 138, "symmetry": "A", "area_percent_of_strongest": 5, "kinetic_energy_and_motion": "O 95%; turns PO₄ groups"}, {"frequency_cm-1": 144, "symmetry": "B", "area_percent_of_strongest": 6, "kinetic_energy_and_motion": "O 65%, P 22%; shifts PO₄ groups"}, {"frequency_cm-1": 144, "symmetry": "A", "area_percent_of_strongest": 16, "kinetic_energy_and_motion": "O 84%; turns PO₄ groups"}, {"frequency_cm-1": 151, "symmetry": "A", "area_percent_of_strongest": 13, "kinetic_energy_and_motion": "O 58%, Al 22%, P 20%"}, {"frequency_cm-1": 157, "symmetry": "B", "area_percent_of_strongest": 3, "kinetic_energy_and_motion": "O 76%, P 18%"}, {"frequency_cm-1": 172, "symmetry": "B", "area_percent_of_strongest": 3, "kinetic_energy_and_motion": "O 77%"}, {"frequency_cm-1": 183, "symmetry": "A", "area_percent_of_strongest": 73, "kinetic_energy_and_motion": "O 79%"}, {"frequency_cm-1": 200, "symmetry": "A", "area_percent_of_strongest": 61, "kinetic_energy_and_motion": "O 81%; turns PO₄ groups"}, {"frequency_cm-1": 213, "symmetry": "B", "area_percent_of_strongest": 3, "kinetic_energy_and_motion": "O 79%"}, {"frequency_cm-1": 216, "symmetry": "A", "area_percent_of_strongest": 75, "kinetic_energy_and_motion": "O 89%; turns PO₄ groups"}, {"frequency_cm-1": 223, "symmetry": "A", "area_percent_of_strongest": 5, "kinetic_energy_and_motion": "O 59%, P 25%, Al 16%; shifts PO₄ groups"}, {"frequency_cm-1": 224, "symmetry": "A", "area_percent_of_strongest": 26, "kinetic_energy_and_motion": "O 85%; turns PO₄ groups"}, {"frequency_cm-1": 224, "symmetry": "B", "area_percent_of_strongest": "<1", "kinetic_energy_and_motion": "O 87%; turns PO₄ groups"}, {"frequency_cm-1": 236, "symmetry": "A", "area_percent_of_strongest": 94, "kinetic_energy_and_motion": "O 81%; turns PO₄ groups"}, {"frequency_cm-1": 237, "symmetry": "B", "area_percent_of_strongest": 5, "kinetic_energy_and_motion": "O 77%"}, {"frequency_cm-1": 245, "symmetry": "B", "area_percent_of_strongest": "<1", "kinetic_energy_and_motion": "O 87%; turns PO₄ groups"}, {"frequency_cm-1": 281, "symmetry": "B", "area_percent_of_strongest": "<1", "kinetic_energy_and_motion": "O 83%"}, {"frequency_cm-1": 286, "symmetry": "A", "area_percent_of_strongest": 100, "kinetic_energy_and_motion": "O 71%, P 18%"}, {"frequency_cm-1": 318, "symmetry": "B", "area_percent_of_strongest": "<1", "kinetic_energy_and_motion": "O 87%"}, {"frequency_cm-1": 325, "symmetry": "A", "area_percent_of_strongest": 32, "kinetic_energy_and_motion": "O 73%, P 17%"}, {"frequency_cm-1": 357, "symmetry": "A", "area_percent_of_strongest": 5, "kinetic_energy_and_motion": "O 79%, Al 20%; bends PO₄ groups"}, {"frequency_cm-1": 359, "symmetry": "A", "area_percent_of_strongest": 4, "kinetic_energy_and_motion": "O 81%, Al 18%; bends PO₄ groups"}, {"frequency_cm-1": 360, "symmetry": "B", "area_percent_of_strongest": "<1", "kinetic_energy_and_motion": "O 84%, Al 16%; bends PO₄ groups"}, {"frequency_cm-1": 368, "symmetry": "B", "area_percent_of_strongest": 5, "kinetic_energy_and_motion": "O 65%, Al 32%"}, {"frequency_cm-1": 373, "symmetry": "A", "area_percent_of_strongest": 19, "kinetic_energy_and_motion": "O 86%; bends PO₄ groups"}, {"frequency_cm-1": 373, "symmetry": "B", "area_percent_of_strongest": 8, "kinetic_energy_and_motion": "O 80%, Al 19%; bends PO₄ groups"}, {"frequency_cm-1": 381, "symmetry": "A", "area_percent_of_strongest": 21, "kinetic_energy_and_motion": "O 84%; bends PO₄ groups"}, {"frequency_cm-1": 386, "symmetry": "B", "area_percent_of_strongest": "<1", "kinetic_energy_and_motion": "O 73%, Al 25%; bends PO₄ groups"}, {"frequency_cm-1": 393, "symmetry": "A", "area_percent_of_strongest": 19, "kinetic_energy_and_motion": "O 63%, Al 26%"}, {"frequency_cm-1": 401, "symmetry": "B", "area_percent_of_strongest": 4, "kinetic_energy_and_motion": "O 84%; bends PO₄ groups"}, {"frequency_cm-1": 404, "symmetry": "A", "area_percent_of_strongest": 21, "kinetic_energy_and_motion": "O 74%, Al 24%; bends PO₄ groups"}, {"frequency_cm-1": 405, "symmetry": "B", "area_percent_of_strongest": 8, "kinetic_energy_and_motion": "O 76%, Al 21%; bends PO₄ groups"}, {"frequency_cm-1": 418, "symmetry": "A", "area_percent_of_strongest": 9, "kinetic_energy_and_motion": "O 61%, Al 34%"}, {"frequency_cm-1": 428, "symmetry": "A", "area_percent_of_strongest": 12, "kinetic_energy_and_motion": "O 63%, Al 30%"}, {"frequency_cm-1": 433, "symmetry": "B", "area_percent_of_strongest": 8, "kinetic_energy_and_motion": "O 60%, Al 34%; bends PO₄ groups"}, {"frequency_cm-1": 440, "symmetry": "B", "area_percent_of_strongest": 4, "kinetic_energy_and_motion": "O 66%, Al 24%; bends PO₄ groups"}, {"frequency_cm-1": 445, "symmetry": "A", "area_percent_of_strongest": 5, "kinetic_energy_and_motion": "O 63%, Al 28%; bends PO₄ groups"}, {"frequency_cm-1": 453, "symmetry": "B", "area_percent_of_strongest": 2, "kinetic_energy_and_motion": "O 66%, Al 27%; bends PO₄ groups"}, {"frequency_cm-1": 457, "symmetry": "B", "area_percent_of_strongest": 6, "kinetic_energy_and_motion": "O 70%, Al 20%; bends PO₄ groups"}, {"frequency_cm-1": 461, "symmetry": "B", "area_percent_of_strongest": 4, "kinetic_energy_and_motion": "O 78%; bends PO₄ groups"}, {"frequency_cm-1": 462, "symmetry": "A", "area_percent_of_strongest": 10, "kinetic_energy_and_motion": "O 71%, Al 19%; bends PO₄ groups"}, {"frequency_cm-1": 473, "symmetry": "A", "area_percent_of_strongest": 18, "kinetic_energy_and_motion": "O 73%, Al 19%; bends PO₄ groups"}, {"frequency_cm-1": 478, "symmetry": "A", "area_percent_of_strongest": 38, "kinetic_energy_and_motion": "O 79%, Al 16%; bends PO₄ groups"}, {"frequency_cm-1": 479, "symmetry": "B", "area_percent_of_strongest": 13, "kinetic_energy_and_motion": "O 79%; bends PO₄ groups"}, {"frequency_cm-1": 486, "symmetry": "A", "area_percent_of_strongest": 28, "kinetic_energy_and_motion": "O 77%, Al 18%; bends PO₄ groups"}, {"frequency_cm-1": 507, "symmetry": "A", "area_percent_of_strongest": 15, "kinetic_energy_and_motion": "O 70%, Al 25%; bends PO₄ groups"}, {"frequency_cm-1": 518, "symmetry": "B", "area_percent_of_strongest": 1, "kinetic_energy_and_motion": "O 55%, Al 37%"}, {"frequency_cm-1": 528, "symmetry": "A", "area_percent_of_strongest": 16, "kinetic_energy_and_motion": "Al 47%, O 43%"}, {"frequency_cm-1": 554, "symmetry": "B", "area_percent_of_strongest": "<1", "kinetic_energy_and_motion": "Al 51%, O 47%"}, {"frequency_cm-1": 559, "symmetry": "B", "area_percent_of_strongest": "<1", "kinetic_energy_and_motion": "O 59%, Al 33%"}, {"frequency_cm-1": 634, "symmetry": "B", "area_percent_of_strongest": "<1", "kinetic_energy_and_motion": "P 40%, O 38%, Al 22%; bends PO₄ groups"}, {"frequency_cm-1": 637, "symmetry": "A", "area_percent_of_strongest": 6, "kinetic_energy_and_motion": "O 46%, P 33%, Al 22%; bends PO₄ groups"}, {"frequency_cm-1": 652, "symmetry": "B", "area_percent_of_strongest": "<1", "kinetic_energy_and_motion": "O 46%, P 36%, Al 18%; bends PO₄ groups"}, {"frequency_cm-1": 681, "symmetry": "B", "area_percent_of_strongest": "<1", "kinetic_energy_and_motion": "O 39%, P 34%, Al 28%; bends PO₄ groups"}, {"frequency_cm-1": 688, "symmetry": "A", "area_percent_of_strongest": "<1", "kinetic_energy_and_motion": "Al 36%, O 32%, P 32%"}, {"frequency_cm-1": 702, "symmetry": "B", "area_percent_of_strongest": "<1", "kinetic_energy_and_motion": "Al 41%, P 32%, O 27%; stretches Al–O"}, {"frequency_cm-1": 711, "symmetry": "A", "area_percent_of_strongest": "<1", "kinetic_energy_and_motion": "Al 38%, P 33%, O 28%; stretches Al–O"}, {"frequency_cm-1": 715, "symmetry": "A", "area_percent_of_strongest": "<1", "kinetic_energy_and_motion": "Al 39%, P 31%, O 30%; stretches Al–O"}, {"frequency_cm-1": 717, "symmetry": "B", "area_percent_of_strongest": "<1", "kinetic_energy_and_motion": "Al 37%, P 34%, O 29%; stretches Al–O"}, {"frequency_cm-1": 719, "symmetry": "A", "area_percent_of_strongest": 6, "kinetic_energy_and_motion": "Al 39%, P 33%, O 29%; stretches Al–O"}, {"frequency_cm-1": 721, "symmetry": "B", "area_percent_of_strongest": "<1", "kinetic_energy_and_motion": "Al 36%, P 32%, O 31%; stretches Al–O"}, {"frequency_cm-1": 723, "symmetry": "B", "area_percent_of_strongest": "<1", "kinetic_energy_and_motion": "Al 37%, O 33%, P 30%; stretches Al–O"}, {"frequency_cm-1": 726, "symmetry": "A", "area_percent_of_strongest": "<1", "kinetic_energy_and_motion": "Al 37%, O 32%, P 31%; stretches Al–O"}, {"frequency_cm-1": 728, "symmetry": "A", "area_percent_of_strongest": "<1", "kinetic_energy_and_motion": "Al 36%, O 32%, P 32%; stretches Al–O"}, {"frequency_cm-1": 731, "symmetry": "B", "area_percent_of_strongest": "<1", "kinetic_energy_and_motion": "O 37%, Al 35%, P 28%; stretches Al–O"}, {"frequency_cm-1": 740, "symmetry": "B", "area_percent_of_strongest": "<1", "kinetic_energy_and_motion": "Al 36%, O 32%, P 32%; stretches Al–O"}, {"frequency_cm-1": 755, "symmetry": "A", "area_percent_of_strongest": 1, "kinetic_energy_and_motion": "O 36%, Al 35%, P 29%; bends PO₄ groups"}, {"frequency_cm-1": 758, "symmetry": "A", "area_percent_of_strongest": 1, "kinetic_energy_and_motion": "O 39%, Al 32%, P 29%; bends PO₄ groups"}, {"frequency_cm-1": 1099, "symmetry": "A", "area_percent_of_strongest": 4, "kinetic_energy_and_motion": "O 68%, P 31%; stretches P–O antisymmetrically"}, {"frequency_cm-1": 1099, "symmetry": "B", "area_percent_of_strongest": 5, "kinetic_energy_and_motion": "O 68%, P 32%; stretches P–O antisymmetrically"}, {"frequency_cm-1": 1107, "symmetry": "A", "area_percent_of_strongest": 5, "kinetic_energy_and_motion": "O 69%, P 30%; stretches P–O antisymmetrically"}, {"frequency_cm-1": 1107, "symmetry": "B", "area_percent_of_strongest": 6, "kinetic_energy_and_motion": "O 68%, P 31%; stretches P–O antisymmetrically"}, {"frequency_cm-1": 1108, "symmetry": "B", "area_percent_of_strongest": 5, "kinetic_energy_and_motion": "O 69%, P 30%; stretches P–O antisymmetrically"}, {"frequency_cm-1": 1109, "symmetry": "A", "area_percent_of_strongest": 6, "kinetic_energy_and_motion": "O 70%, P 29%; stretches P–O antisymmetrically"}, {"frequency_cm-1": 1112, "symmetry": "A", "area_percent_of_strongest": 23, "kinetic_energy_and_motion": "O 73%, P 25%; stretches P–O antisymmetrically"}, {"frequency_cm-1": 1117, "symmetry": "A", "area_percent_of_strongest": 48, "kinetic_energy_and_motion": "O 75%, P 24%; stretches P–O antisymmetrically"}, {"frequency_cm-1": 1120, "symmetry": "B", "area_percent_of_strongest": 4, "kinetic_energy_and_motion": "O 70%, P 28%; stretches P–O antisymmetrically"}, {"frequency_cm-1": 1123, "symmetry": "A", "area_percent_of_strongest": 6, "kinetic_energy_and_motion": "O 69%, P 30%; stretches P–O antisymmetrically"}, {"frequency_cm-1": 1123, "symmetry": "B", "area_percent_of_strongest": 3, "kinetic_energy_and_motion": "O 69%, P 30%; stretches P–O antisymmetrically"}, {"frequency_cm-1": 1127, "symmetry": "A", "area_percent_of_strongest": 38, "kinetic_energy_and_motion": "O 74%, P 26%; stretches P–O antisymmetrically"}, {"frequency_cm-1": 1128, "symmetry": "B", "area_percent_of_strongest": 4, "kinetic_energy_and_motion": "O 70%, P 28%; stretches P–O antisymmetrically"}, {"frequency_cm-1": 1131, "symmetry": "A", "area_percent_of_strongest": 66, "kinetic_energy_and_motion": "O 90%; stretches P–O"}, {"frequency_cm-1": 1143, "symmetry": "B", "area_percent_of_strongest": "<1", "kinetic_energy_and_motion": "O 91%; stretches P–O"}, {"frequency_cm-1": 1148, "symmetry": "A", "area_percent_of_strongest": 29, "kinetic_energy_and_motion": "O 86%; stretches P–O"}, {"frequency_cm-1": 1152, "symmetry": "B", "area_percent_of_strongest": "<1", "kinetic_energy_and_motion": "O 90%; stretches P–O"}, {"frequency_cm-1": 1154, "symmetry": "B", "area_percent_of_strongest": "<1", "kinetic_energy_and_motion": "O 91%; stretches P–O"}, {"frequency_cm-1": 1159, "symmetry": "A", "area_percent_of_strongest": 6, "kinetic_energy_and_motion": "O 91%; stretches P–O symmetrically"}, {"frequency_cm-1": 1219, "symmetry": "B", "area_percent_of_strongest": 2, "kinetic_energy_and_motion": "O 70%, P 29%; stretches P–O antisymmetrically"}, {"frequency_cm-1": 1225, "symmetry": "A", "area_percent_of_strongest": 17, "kinetic_energy_and_motion": "O 67%, P 32%; stretches P–O antisymmetrically"}, {"frequency_cm-1": 1229, "symmetry": "B", "area_percent_of_strongest": 3, "kinetic_energy_and_motion": "O 69%, P 30%; stretches P–O antisymmetrically"}, {"frequency_cm-1": 1255, "symmetry": "B", "area_percent_of_strongest": 2, "kinetic_energy_and_motion": "O 66%, P 32%; stretches P–O antisymmetrically"}, {"frequency_cm-1": 1260, "symmetry": "A", "area_percent_of_strongest": 2, "kinetic_energy_and_motion": "O 67%, P 32%; stretches P–O antisymmetrically"}], "optical_modes_by_where_symmetry_allows_them": {"Raman and infrared": "53A + 52B"}, "mean_electronic_permittivity": 2.02}, "measured": ["Measured on AlPO4 (P3221): electronic permittivity 2.32 (in the basal plane, optical value quoted from Weber's handbook).", "Measured on AlPO4 (P3221): electronic permittivity 2.35 (along c, optical value quoted from Weber's handbook)."], "structure": {"cell": {"a": 16.667, "b": 5.137, "c": 13.603, "beta": 91.35}, "sites": [["Al", "4c", 0.0494, 0, 0.2315], ["Al", "4c", 0.1483, 0.3942, 0.537], ["Al", "4c", 0.1679, 0.512, 0.9148], ["P", "4c", 0.054, 0.5002, 0.731], ["P", "4c", 0.146, 1.0114, 0.0391], ["P", "4c", 0.1649, 0.8946, 0.4129], ["O", "4c", 0.014, 0.3169, 0.2419], ["O", "4c", 0.0262, 0.7815, 0.7413], ["O", "4c", 0.0809, 0.9497, 0.1121], ["O", "4c", 0.0772, 0.4512, 0.6249], ["O", "4c", 0.1401, 0.6189, 0.4414], ["O", "4c", 0.1322, 0.0848, 0.4888], ["O", "4c", 0.1337, 0.2877, 1.0001], ["O", "4c", 0.1272, 0.4536, 0.7986], ["O", "4c", 0.1313, 0.9569, 0.3109], ["O", "4c", 0.1399, 0.8215, 0.9528], ["O", "4c", 0.2283, 0.987, 0.0908], ["O", "4c", 0.2438, 0.4171, 0.5902]], "relaxed_in": "r²SCAN", "starting_structure": "a measured one from the Crystallography Open Database"}, "ground_state": {"method": "r²SCAN", "program": "dft", "energy_above_hull_meV_per_atom": 14, "magnetic_order": "none"}, "notes_on_the_results": {"notes": ["Its lines under 50 cm⁻¹ aren't counted among the strongest, in the shares or in the efficiencies. They lie close to the laser's own line, and their areas go nearly as the inverse square of an unsure frequency. As calculated, and in percent of the strongest line above 50 cm⁻¹, those areas are 3 at 28 and 2 at 48 cm⁻¹.", "The line at 236 cm⁻¹ is 94% as strong as the strongest, so a small error could make them change places.", "In the vibration at 286 cm⁻¹, with the largest move of an atom taken as 0.1 Å, the first-order changes of length include −0.01 to +0.02 Å for P–O (1.52 to 1.53 Å long) and −0.02 to +0.04 Å for Al–O (1.73 to 1.74 Å long).", "For the three strongest lines above 50 cm⁻¹, the sites with at least 15% of the kinetic energy are: O4 (15%) in the A line at 286 cm⁻¹; O8 (18%) in the A line at 236 cm⁻¹; O12 (16%) and O5 (16%) in the A line at 216 cm⁻¹. An element's sites are numbered in the structure's order.", "Polar modes are given at their transverse frequencies, with only the Raman area that is scattered within about 15 cm⁻¹ of those. Their longitudinal and oblique waves scatter at other frequencies, up to 1266 cm⁻¹, and are left out of the lines, the total and the shares.", "The remaining notes are on the crystal's structure and ground state.", "The crystal's relaxation moved far from the starting structure.", "The crystal lies 14 meV per atom above another structure of this formula, a measured one (COD 9010367) in space group P3_121."]}, "run_times": {"this_property": ["r²SCAN DFPT Γ-point phonons, permittivity and Born charges with their ground state (36 atoms, 24 k-points, further k-points of its own for the field's response): 4.3 min on 16 vCPUs (Intel Xeon).", "r²SCAN DFPT Raman tensors and χ⁽²⁾ with their ground state (36 atoms, 18 k-points, 32-point k-mesh for the density and further k-points of its own for the field's response): 2.9 min on 16 vCPUs (Intel Xeon).", "Together these used 1.9 vCPU-hours."]}}